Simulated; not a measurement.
{"formula": "Cs2NaFeCl6", "space_group": "Fm-3m", "property": "the optical frequencies, with the atoms that move in each", "method": {"name": "lattice dynamics at Γ, starting from the crystal as relaxed in B3LYP", "program": "our DFT code", "as_run": ["Our DFT code calculated the vibrations at Γ by perturbation theory in B3LYP, for the relaxed crystal, in its magnetic order and averaged over that order's domains. The force constants come from a coarser k-mesh than usual, on which soft polar vibrations come out too soft."], "in_general": "The harmonic frequencies at the zone centre of the primitive cell are calculated in the ground state's own method and magnetic order, for a metal or an insulator. They leave out the longitudinal shift, anharmonicity and the rest of the zone, so they can't show that a crystal is stable. Against 15 or more crystals' measurements, r²SCAN's and HSE06's highest frequency was typically 2 or 3% off, more if soft. Our DFT code gives the force constants, or VASP the forces on displaced atoms, from which our own scripts take them. The scripts impose the crystal's symmetry and the acoustic sum rule, and find the modes."}, "notes": ["Our DFT code calculated the vibrations at Γ by perturbation theory in B3LYP, for the relaxed crystal, in its magnetic order and averaged over that order's domains. The force constants come from a coarser k-mesh than usual, on which soft polar vibrations come out too soft."], "caution": "Some of these results are doubtful; see the notes after them.", "structure": {"cell": {"a": 10.6}, "sites": [["Cs", "8c", 0.25, 0.25, 0.25], ["Na", "4a", 0, 0, 0], ["Fe", "4b", 0.5, 0.5, 0.5], ["Cl", "24e", 0.2705, 0, 0]], "relaxed_in": "B3LYP", "starting_structure": "a measured one from the Crystallography Open Database"}, "values": {"lowest_optical_vibration_at_Γ_in_cm⁻¹": null, "highest_vibration_at_Γ_without_the_longitudinal_shift_in_cm⁻¹": null}, "notes_on_the_results": {"notes": ["This tool's values are printed only as calculated, and are too unsure to count as results. It has a soft vibration that may be polar, which may need a finer k-mesh than is used for a cell of this size.", "Optical vibrations at Γ in cm⁻¹, each with the element that has the largest share of its kinetic energy: 45 (×3, 100% Cl), 47 (×3, 100% Cs), 58 (×3, 52% Cs), 100 (×3, 100% Cl), 105 (×3, 76% Na), 148 (×2, 100% Cl), 152 (×3, 100% Cl), 173 (×3, 55% Cl), 225 (×3, 53% Cl), 272 (100% Cl). In a polar crystal these are the transverse frequencies.", "Each element's frequency in cm⁻¹, if one of its atoms moved in every primitive cell, all in step, with the other atoms held, as a root mean square over sites and directions: Cs 45, Na 118, Fe 180 and Cl 142. The root mean square of all the frequencies at Γ, with the three acoustic ones as zero, is 131 cm⁻¹."]}, "run_times": {"this_calculation": ["Our DFT code, B3LYP DFPT Γ-point phonons with their ground state (20 atoms, 8 k-points, spin-polarised): 40 min on 32 vCPUs (AMD EPYC)."]}}